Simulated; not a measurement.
{"subject": "A substitution in water: the Si–O bond of C[Si](C)(C)O[Si:1](C)(C)[O:2][Si](C)(C)C, attacked in water by OH⁻, with 3 further water molecules", "context": "The etchant is met in TMAH, KOH and ammonia baths. Clusters and etchants are crossed systematically, so this needn't be a workable etch, and one step's rate isn't a film's etch rate.", "cluster_smiles": "C[Si](C)(C)O[Si:1](C)(C)[O:2][Si](C)(C)C", "etchant_smiles": "[OH-:3]", "numbered_atoms": "1 is the centre, 2 leaves it, and 3 or an atom like it attacks. Protons on N, O, S and halogens are free to move, so the names are of the starting forms.", "total_charge": -1, "method": {"search": "A learned potential (OrbMol-v2), with a correction for the solvent that we fitted to DFT, searched at random for the complexes, intermediates and saddles, with protons passing directly or by way of the other molecules. It kept only paths on which the named etchant breaks the named bond, though a water may bind the centre too, and which leave the cluster's other bonds whole. So an attack by another of the molecules, on another bond or on a capping group may be faster. Most of that search ran on a quicker network that we taught to copy the potential, which then refined the lowest. All structures are closed shells, so no path by way of radicals, or of the solid's own electrons and holes, was searched.", "structures_and_vibrations": "B3LYP-D4 in PySCF, in a C-PCM continuum of water with SMD's radii (but at least 2 Å for metals), then converged the lowest candidates, followed each saddle downhill to both its ends by relaxations in short steps, and gave the vibrations, by differences of its forces. Its basis is def2-SVP on H to F, and def2-TZVP on heavier atoms without the main groups' f functions, with diffuse functions on N, chalcogens and halogens. Every structure, vibration and energy here is from DFT or beyond. ", "energies": "Final energies are single points by PySCF, in the def2-TZVPD basis with density fitting, in SMD's continuum of water at 25 °C, with SMD18's radii for Br and I and at least 2 Å for each metal. Elements past Kr have def2's scalar-relativistic core potentials, and there is no other relativity, no spin–orbit coupling and no counterpoise correction. The second continuum is C-PCM, with 1.2 times the van der Waals radii (1.32 Å for H, and at least 2.4 Å for metals) and no surface tensions. The values in a vacuum are on the same structures. There most ions with two or more negative charges don't bind their last electrons, which only the basis holds in.", "charges_and_bond_orders": "Charges, Wiberg's bond orders (both in intrinsic atomic orbitals) and frontier levels are ωB97M-V's in SMD. Atoms are numbered by their lines in that point's own structure, and angles are in degrees.", "free_energies": "A free energy adds to each method's energy the zero-point and thermal terms of a rigid rotor and harmonic oscillator, with Grimme's free-rotor entropy for soft modes, at 1 mol/L. Each state is the lowest arrangement that was found for it, with no symmetry number or entropy of conformers, so values are for one bond. Changes of conformer and of hydrogen bonds, the moves of protons away from an intermediate's centre or within the reactants' and products' complexes, and a metal's uptake of water are all taken to be fast.", "barriers_and_rates": "The barrier is the largest rise in free energy along the path, from the separate reactants, their complex, or any intermediate that is reached before that rise's top. B3LYP-D4, with estimated thermal terms, judges which minima off the path are so reached. But where such a minimum seemed deep enough to raise the barrier, and its way in lay within about 30 kJ/mol of that top, ωB97M-V at 25 °C settles it for all methods. Every method's barrier is along the path that is lowest by ωB97M-V, which needn't be its own lowest. Rates are Eyring's, with no tunnelling or recrossing. The continuum is that of pure water at 25 °C at every temperature, which is a rough stand-in for a hot or concentrated bath, and its own entropy is counted in the energy. Bringing molecules together costs a gas's entropy here, so a barrier from the separate reactants probably grows too fast with temperature, by roughly 15 kJ/mol in 100 K, and these rates give no reliable activation energy."}, "known_errors": "These calculations missed their check against measurements, in every method. On 31 measured rates of molecules in water, ωB97M-V's barriers are 13 kJ/mol (17%) off on average, which is over a hundredfold in rate. It orders 49 of 53 clearly different pairs of molecules' rates rightly, but its differences are about as far off as the measured ones are large. Against 19 etch rates of Si, Ge and their compounds, each taken as one site's barrier, it's 27 kJ/mol (30%) off, and orders only 16 of 21 clear pairs rightly, so it doesn't predict selectivities. Its 22 activation energies are 30 kJ/mol (51%) too low on average. No molecule tested an oxidation, fluoride's attack on Si, or any bond of Si or Ge but Si–O, and nothing tested HfO₂, ZrO₂, a low-k film or any III–V compound but AlN. For Si–O bonds, ωB97M-V's barriers are 13 kJ/mol (19%) too high on average for four methylsiloxanes with H₃O⁺ and OH⁻, but 30 (30%) too low against six etch rates of silica. Water's own path also runs in such a bath, so a barrier above water's doesn't mean that this etchant slows the step. In our own tests, three new searches in place of the one, with an earlier and less thorough way of following them up, moved 102 barriers by 4 kJ/mol (6%) on average, 13 of them by over 10, and by at most 26. Converging and vibrating the structures again in a triple-zeta basis on every atom moved 21 smaller cases' barriers by 1.2 kJ/mol (1.4%) on average, and by at most 4. The forces leave out the grid's response. Adding it, on a finer grid, moved 34 structures' free energies by 0.3 kJ/mol on average (0.4% of a typical barrier), and by at most 3.", "separate_reactants": {"about": "The zero of every level is the cluster alone at 1 mol/L, and the etchant together with its waters at 1 mol/L, each in the continuum.", "cluster": {"centre": "Si6", "centre's_charge": 1.71, "centre's_neighbours": [{"atoms": "Si6–O9", "group": "O(Si), which leaves", "length_ang": 1.647, "bond_order": 0.74, "charge": -1.0, "hydrogen_bonds_accepted": 0}, {"atoms": "Si6–O5", "group": "O(Si)", "length_ang": 1.647, "bond_order": 0.74, "charge": -1.0, "hydrogen_bonds_accepted": 0, "angle_from_the_leaving_atom": 109}, {"atoms": "Si6–C7", "group": "CH₃", "length_ang": 1.857, "bond_order": 0.81, "charge": -0.92, "angle_from_the_leaving_atom": 107}, {"atoms": "Si6–C8", "group": "CH₃", "length_ang": 1.857, "bond_order": 0.81, "charge": -0.92, "angle_from_the_leaving_atom": 110}], "highest_filled_eV": -9.919, "lowest_empty_eV": 0.981}, "etchant_with_its_waters": {"molecules": "OH⁻ + 3 H₂O", "highest_filled_eV": -9.85}}, "mechanism": "associative: the centre takes a new group, and the bond breaks afterwards", "lowest_path_found": [{"point": "the reactants' complex", "molecules": "Si₃C₈H₂₄O₂ + OH⁻ + 3 H₂O", "free_energy_at_25_C_kJ_per_mol": {"ωB97M-V": 29.2, "PBE0-D3(BJ)": 30.5, "r²SCAN-D4": 26.6, "LC-ωPBE-D3(BJ)": 33.2, "ωB97M-V in C-PCM": 39.3}, "energy_without_thermal_terms_by_ωB97M-V_kJ_per_mol": -37.1, "centre": "Si6", "centre's_charge": 1.7, "centre's_neighbours": [{"atoms": "Si6–O9", "group": "O(Si), which leaves", "length_ang": 1.649, "bond_order": 0.72, "charge": -0.98, "hydrogen_bonds_accepted": 1}, {"atoms": "Si6–O5", "group": "O(Si)", "length_ang": 1.654, "bond_order": 0.73, "charge": -0.98, "hydrogen_bonds_accepted": 1, "angle_from_the_leaving_atom": 106}, {"atoms": "Si6–C7", "group": "CH₃", "length_ang": 1.852, "bond_order": 0.82, "charge": -0.92, "angle_from_the_leaving_atom": 109}, {"atoms": "Si6–C8", "group": "CH₃", "length_ang": 1.857, "bond_order": 0.81, "charge": -0.92, "angle_from_the_leaving_atom": 110}]}, {"point": "saddle 1", "what": "Between the two ends of its descents, Si6–O14 forms.", "unstable_mode_per_cm": "125i", "that_mode_mostly_changes": ["Si6–O14"], "free_energy_at_25_C_kJ_per_mol": {"ωB97M-V": 79.5, "PBE0-D3(BJ)": 88.6, "r²SCAN-D4": 81.6, "LC-ωPBE-D3(BJ)": 88.9, "ωB97M-V in C-PCM": 82.7}, "energy_without_thermal_terms_by_ωB97M-V_kJ_per_mol": 6.4, "note": "By ωB97M-V, with the thermal terms, it lies under a neighbouring minimum, and so is no barrier from that side.", "centre": "Si6", "centre's_charge": 1.64, "centre's_neighbours": [{"atoms": "Si6–O9", "group": "O(Si), which leaves", "length_ang": 1.727, "bond_order": 0.61, "charge": -1.02, "hydrogen_bonds_accepted": 0}, {"atoms": "Si6–O5", "group": "O(Si)", "length_ang": 1.682, "bond_order": 0.68, "charge": -0.97, "hydrogen_bonds_accepted": 1, "angle_from_the_leaving_atom": 97}, {"atoms": "Si6–C7", "group": "CH₃", "length_ang": 1.879, "bond_order": 0.81, "charge": -0.88, "angle_from_the_leaving_atom": 99}, {"atoms": "Si6–C8", "group": "CH₃", "length_ang": 1.879, "bond_order": 0.81, "charge": -0.89, "angle_from_the_leaving_atom": 97}, {"atoms": "Si6–O14", "group": "OH", "length_ang": 2.237, "bond_order": 0.25, "charge": -0.87, "hydrogen_bonds_accepted": 2, "angle_from_the_leaving_atom": 180}]}, {"point": "intermediate 1", "what": "an adduct", "molecules": "Si₃C₈H₂₅O₃⁻ + 3 H₂O", "free_energy_at_25_C_kJ_per_mol": {"ωB97M-V": 80.0, "PBE0-D3(BJ)": 93.3, "r²SCAN-D4": 84.7, "LC-ωPBE-D3(BJ)": 91.9, "ωB97M-V in C-PCM": 81.8}, "energy_without_thermal_terms_by_ωB97M-V_kJ_per_mol": -6.4, "centre": "Si6", "centre's_charge": 1.63, "centre's_neighbours": [{"atoms": "Si6–O9", "group": "O(Si), which leaves", "length_ang": 1.818, "bond_order": 0.49, "charge": -1.0, "hydrogen_bonds_accepted": 1}, {"atoms": "Si6–O5", "group": "O(Si)", "length_ang": 1.716, "bond_order": 0.64, "charge": -0.97, "hydrogen_bonds_accepted": 1, "angle_from_the_leaving_atom": 88}, {"atoms": "Si6–C7", "group": "CH₃", "length_ang": 1.897, "bond_order": 0.79, "charge": -0.88, "angle_from_the_leaving_atom": 91}, {"atoms": "Si6–C8", "group": "CH₃", "length_ang": 1.889, "bond_order": 0.79, "charge": -0.89, "angle_from_the_leaving_atom": 97}, {"atoms": "Si6–O17", "group": "OH", "length_ang": 1.886, "bond_order": 0.47, "charge": -0.92, "hydrogen_bonds_accepted": 1, "angle_from_the_leaving_atom": 172}]}, {"point": "saddle 2", "what": "Between the two ends of its descents, Si6–O9 breaks.", "unstable_mode_per_cm": "135i", "that_mode_mostly_changes": ["Si6–O9"], "free_energy_at_25_C_kJ_per_mol": {"ωB97M-V": 87.4, "PBE0-D3(BJ)": 99.7, "r²SCAN-D4": 90.4, "LC-ωPBE-D3(BJ)": 102.5, "ωB97M-V in C-PCM": 89.0}, "energy_without_thermal_terms_by_ωB97M-V_kJ_per_mol": 3.2, "centre": "Si6", "centre's_charge": 1.65, "centre's_neighbours": [{"atoms": "Si6–O9", "group": "O(Si), which leaves", "length_ang": 2.261, "bond_order": 0.24, "charge": -1.03, "hydrogen_bonds_accepted": 1}, {"atoms": "Si6–O5", "group": "O(Si)", "length_ang": 1.736, "bond_order": 0.6, "charge": -0.99, "hydrogen_bonds_accepted": 1, "angle_from_the_leaving_atom": 167}, {"atoms": "Si6–C7", "group": "CH₃", "length_ang": 1.872, "bond_order": 0.81, "charge": -0.89, "angle_from_the_leaving_atom": 88}, {"atoms": "Si6–C8", "group": "CH₃", "length_ang": 1.873, "bond_order": 0.81, "charge": -0.89, "angle_from_the_leaving_atom": 84}, {"atoms": "Si6–O16", "group": "OH", "length_ang": 1.7, "bond_order": 0.69, "charge": -0.89, "hydrogen_bonds_accepted": 1, "angle_from_the_leaving_atom": 76}]}, {"point": "the products' complex", "molecules": "Si₂C₅H₁₅O₂⁻ + SiC₃H₁₀O + 3 H₂O", "free_energy_at_25_C_kJ_per_mol": {"ωB97M-V": 13.1, "PBE0-D3(BJ)": 12.2, "r²SCAN-D4": 7.8, "LC-ωPBE-D3(BJ)": 18.6, "ωB97M-V in C-PCM": 15.9}, "energy_without_thermal_terms_by_ωB97M-V_kJ_per_mol": -53.8, "centre": "Si6", "centre's_charge": 1.68, "centre's_neighbours": [{"atoms": "Si6–O9", "group": "OH(Si), which leaves", "length_ang": 3.64, "bond_order": 0, "charge": -0.91, "hydrogen_bonds_accepted": 1}, {"atoms": "Si6–O5", "group": "O(Si)", "length_ang": 1.667, "bond_order": 0.7, "charge": -1.0, "hydrogen_bonds_accepted": 0}, {"atoms": "Si6–C7", "group": "CH₃", "length_ang": 1.874, "bond_order": 0.77, "charge": -0.93}, {"atoms": "Si6–C8", "group": "CH₃", "length_ang": 1.869, "bond_order": 0.78, "charge": -0.92}, {"atoms": "Si6–O14", "group": "O", "length_ang": 1.619, "bond_order": 0.88, "charge": -1.01, "hydrogen_bonds_accepted": 3}], "imaginary_modes_counted_as_real_per_cm": ["61i"]}], "barrier": {"at_25_C_kJ_per_mol": {"ωB97M-V": 87.4, "PBE0-D3(BJ)": 99.7, "r²SCAN-D4": 90.4, "LC-ωPBE-D3(BJ)": 102.5, "ωB97M-V in C-PCM": 89.0}, "range_over_the_methods_kJ_per_mol": 15.1, "that_range_as_percent_of_ωB97M-V's_barrier": 17, "by_ωB97M-V_it_runs": "from the separate reactants to saddle 2", "its_parts_by_ωB97M-V_kJ_per_mol": {"energy_in_a_vacuum": -66.6, "the_continuum": 69.9, "zero_point_energy": 21.6, "thermal_enthalpy": -5.3, "minus_T_times_entropy": 67.9}, "the_same_rise_by_the_structures'_B3LYP-D4_kJ_per_mol": 108.9}, "rates": [{"celsius": 25, "barrier_by_ωB97M-V_kJ_per_mol": 87.4, "log10_of_the_rate_per_second_with_1_mol_per_L_of_etchant": {"ωB97M-V": -2.5, "PBE0-D3(BJ)": -4.7, "r²SCAN-D4": -3.0, "LC-ωPBE-D3(BJ)": -5.2, "ωB97M-V in C-PCM": -2.8}, "log10_of_the_dilute_rate_constant_from_the_separate_reactants_by_ωB97M-V_L_per_mol_s": -2.5}, {"celsius": 80, "barrier_by_ωB97M-V_kJ_per_mol": 99.4, "log10_of_the_rate_per_second_with_1_mol_per_L_of_etchant": {"ωB97M-V": -1.8, "PBE0-D3(BJ)": -3.6, "r²SCAN-D4": -2.3, "LC-ωPBE-D3(BJ)": -4.1, "ωB97M-V in C-PCM": -2.1}}], "net_reaction": {"about": "That bond's reaction with the neutral reagent, between separate molecules in the continuum with no explicit water, each at 1 mol/L but for water, which is pure. Against eight measured equilibria, ωB97M-V's net reactions are 28 kJ/mol (109%) too favourable for the four in which HF replaces a borate's OH, and 6 (47%) off on average for the rest.", "smiles": "C[Si](C)(C)O[Si](C)(C)O[Si](C)(C)C + O >> C[Si](C)(C)O + C[Si](C)(C)O[Si](C)(C)O", "free_energy_at_25_C_kJ_per_mol": {"ωB97M-V": 5.6, "PBE0-D3(BJ)": 6.9, "r²SCAN-D4": 3.1, "LC-ωPBE-D3(BJ)": 10.5, "ωB97M-V in C-PCM": 3.9}, "energy_without_thermal_terms_by_ωB97M-V_kJ_per_mol": 31.9}, "starts_in_the_search": 9572, "series": ["C[Si](C)(C)O[Si:1](C)(C)[O:2][Si](C)(C)C with each etchant"], "structures_ang": {"the separate cluster": ["C -0.193 -1.838 -2.923", "Si -1.304 -1.093 -1.624", "C -2.968 -1.939 -1.605", "C -1.513 0.743 -1.899", "O -0.576 -1.351 -0.150", "Si -0.479 -0.667 1.346", "C -2.182 -0.435 2.049", "C 0.596 -1.761 2.392", "O 0.206 0.825 1.206", "Si 1.629 1.539 0.719", "C 2.408 0.514 -0.635", "C 1.203 3.245 0.100", "C 2.765 1.631 2.197", "H -0.043 -2.916 -2.744", "H -0.634 -1.719 -3.927", "H 0.795 -1.349 -2.923", "H -2.860 -3.020 -1.415", "H -3.612 -1.517 -0.816", "H -3.485 -1.812 -2.571", "H -2.123 1.197 -1.101", "H -2.019 0.931 -2.861", "H -0.540 1.257 -1.920", "H -2.704 -1.402 2.133", "H -2.785 0.224 1.402", "H -2.136 0.019 3.053", "H 1.593 -1.878 1.938", "H 0.150 -2.764 2.502", "H 0.727 -1.332 3.399", "H 2.608 -0.514 -0.290", "H 1.754 0.456 -1.519", "H 3.367 0.960 -0.948", "H 0.518 3.192 -0.762", "H 0.715 3.841 0.890", "H 2.112 3.782 -0.218", "H 2.993 0.623 2.581", "H 2.303 2.210 3.014", "H 3.718 2.118 1.931"], "the reactants' complex": ["C -0.827 -2.364 1.565", "Si 0.881 -1.739 1.985", "C 0.899 -0.924 3.659", "C 2.125 -3.127 1.906", "O 1.332 -0.582 0.857", "Si 1.053 -0.340 -0.755", "C 2.086 1.082 -1.338", "C 1.412 -1.906 -1.688", "O -0.544 0.054 -0.885", "Si -1.829 0.187 -1.939", "C -2.109 2.004 -2.254", "C -1.427 -0.700 -3.530", "C -3.303 -0.585 -1.099", "O 0.437 3.331 1.784", "O 2.527 1.763 2.069", "O -1.417 1.472 1.521", "O 0.201 4.429 -0.561", "H -0.857 -2.799 0.553", "H -1.127 -3.148 2.280", "H -1.572 -1.555 1.611", "H 0.574 -1.642 4.431", "H 1.909 -0.574 3.926", "H 0.217 -0.060 3.686", "H 3.144 -2.754 2.097", "H 2.117 -3.609 0.915", "H 1.896 -3.898 2.662", "H 3.160 0.888 -1.185", "H 1.822 2.010 -0.808", "H 1.916 1.245 -2.415", "H 2.450 -2.229 -1.503", "H 1.288 -1.755 -2.771", "H 0.738 -2.719 -1.375", "H -2.957 2.159 -2.941", "H -1.215 2.462 -2.709", "H -2.330 2.535 -1.314", "H -1.258 -1.775 -3.360", "H -0.525 -0.281 -4.004", "H -2.264 -0.594 -4.241", "H -4.199 -0.509 -1.737", "H -3.120 -1.652 -0.892", "H -3.520 -0.084 -0.142", "H -0.719 2.192 1.644", "H 1.740 2.394 1.995", "H 2.190 0.932 1.683", "H 0.248 3.935 2.516", "H -1.098 0.950 0.763", "H 0.284 4.016 0.368", "H -0.429 3.862 -1.029"], "saddle 1": ["C -2.769 -1.938 -1.260", "Si -1.145 -1.919 -0.335", "C -1.437 -2.321 1.467", "C 0.045 -3.149 -1.082", "O -0.480 -0.411 -0.506", "Si -0.349 0.992 0.414", "C 0.548 2.428 -0.400", "C -1.631 1.270 1.759", "O 0.919 0.435 1.445", "Si 2.435 -0.183 1.315", "C 3.620 0.972 2.194", "C 2.969 -0.360 -0.474", "C 2.487 -1.865 2.137", "O -1.988 1.709 -0.928", "O 0.291 -0.066 -3.179", "O -2.949 4.024 -0.260", "O -1.483 2.054 -3.422", "H -3.247 -2.931 -1.206", "H -2.619 -1.690 -2.324", "H -3.470 -1.200 -0.835", "H -2.158 -1.627 1.925", "H -1.846 -3.342 1.557", "H -0.501 -2.277 2.044", "H 0.995 -3.163 -0.525", "H -0.382 -4.165 -1.055", "H 0.268 -2.902 -2.133", "H 0.788 2.181 -1.446", "H 1.490 2.664 0.117", "H -0.078 3.333 -0.418", "H -1.805 2.352 1.885", "H -1.298 0.863 2.726", "H -2.601 0.818 1.504", "H 4.653 0.585 2.164", "H 3.618 1.970 1.724", "H 3.337 1.099 3.253", "H 4.013 -0.712 -0.524", "H 2.340 -1.088 -1.009", "H 2.909 0.600 -1.010", "H 1.840 -2.582 1.607", "H 3.513 -2.270 2.141", "H 2.141 -1.806 3.183", "H -2.693 1.048 -0.886", "H -0.282 0.704 -3.400", "H 0.092 -0.211 -2.228", "H -2.575 3.103 -0.495", "H -2.783 4.122 0.688", "H -1.688 1.933 -2.417", "H -1.056 2.920 -3.491"], "intermediate 1": ["C 0.190 -1.791 -2.316", "Si 1.374 -0.420 -1.852", "C 3.104 -0.919 -2.363", "C 0.896 1.157 -2.733", "O 1.443 -0.182 -0.213", "Si 0.587 0.768 0.930", "C 0.218 0.229 2.711", "C 0.165 2.529 0.394", "O -0.948 -0.020 0.355", "Si -2.531 0.308 0.123", "C -3.196 1.500 1.414", "C -3.491 -1.300 0.248", "C -2.843 1.032 -1.581", "O 2.405 -2.358 1.143", "O -0.503 -2.680 1.011", "O 3.547 -0.528 2.942", "O 2.272 1.330 1.564", "H 0.233 -1.970 -3.404", "H 0.452 -2.734 -1.808", "H -0.846 -1.535 -2.049", "H 3.156 -1.111 -3.448", "H 3.831 -0.124 -2.123", "H 3.423 -1.837 -1.842", "H 0.931 0.998 -3.824", "H -0.121 1.481 -2.470", "H 1.591 1.977 -2.487", "H 0.771 0.820 3.456", "H 0.502 -0.826 2.853", "H -0.858 0.301 2.927", "H 0.006 3.144 1.296", "H -0.731 2.616 -0.235", "H 1.008 2.982 -0.151", "H -4.269 1.693 1.243", "H -2.670 2.467 1.384", "H -3.085 1.086 2.430", "H -3.380 -1.757 1.245", "H -4.567 -1.124 0.074", "H -3.143 -2.031 -0.500", "H -3.924 1.182 -1.743", "H -2.345 2.006 -1.713", "H -2.474 0.355 -2.369", "H 2.119 -1.601 0.579", "H 0.461 -2.704 1.165", "H -0.679 -1.743 0.745", "H 3.175 -0.507 3.835", "H 2.830 -1.895 1.899", "H 3.060 0.202 2.439", "H 2.855 1.536 0.820"], "saddle 2": ["C -2.839 -2.224 0.844", "Si -2.917 -0.477 1.508", "C -4.549 0.296 1.022", "C -2.770 -0.499 3.374", "O -1.701 0.459 0.883", "Si -0.132 0.180 0.194", "C 0.588 -1.115 1.338", "C 0.514 1.928 0.387", "O 1.669 -0.099 -1.144", "Si 3.223 -0.535 -0.980", "C 4.173 -0.127 -2.557", "C 3.415 -2.385 -0.675", "C 4.078 0.378 0.432", "O -2.625 2.830 -0.212", "O 1.204 1.692 -3.070", "O -0.777 -0.394 -1.270", "O -1.749 1.759 -2.690", "H -2.954 -2.240 -0.252", "H -3.654 -2.827 1.279", "H -1.886 -2.716 1.094", "H -4.655 0.346 -0.075", "H -5.388 -0.303 1.417", "H -4.647 1.318 1.422", "H -3.603 -1.066 3.824", "H -1.827 -0.968 3.697", "H -2.798 0.525 3.781", "H 1.618 -0.857 1.619", "H -0.002 -1.215 2.262", "H 0.617 -2.098 0.844", "H 1.604 1.934 0.517", "H 0.283 2.533 -0.502", "H 0.046 2.417 1.256", "H 3.736 -0.642 -3.430", "H 4.155 0.957 -2.765", "H 5.230 -0.435 -2.478", "H 2.951 -2.690 0.277", "H 2.939 -2.967 -1.482", "H 4.481 -2.671 -0.638", "H 3.602 0.169 1.404", "H 5.138 0.080 0.506", "H 4.046 1.469 0.271", "H -2.092 2.291 -1.940", "H 0.246 1.856 -2.991", "H 1.403 1.029 -2.341", "H -3.591 2.817 -0.150", "H 0.014 -0.627 -1.794", "H -1.485 0.918 -2.246", "H -2.334 1.993 0.230"], "the products' complex": ["C 2.073 0.117 -3.788", "Si 0.920 0.515 -2.372", "C -0.782 0.933 -3.013", "C 1.610 1.937 -1.372", "O 0.778 -0.836 -1.423", "Si 1.458 -1.512 -0.059", "C 3.318 -1.473 -0.281", "C 0.857 -3.281 -0.008", "O -0.978 0.946 1.071", "Si -2.554 0.421 1.021", "C -3.537 1.772 0.186", "C -3.202 0.162 2.759", "C -2.657 -1.180 0.061", "O 1.011 -0.684 1.258", "O 0.139 -1.995 3.362", "O 0.378 2.841 2.522", "O 2.613 1.153 2.207", "H 2.186 0.983 -4.462", "H 3.074 -0.154 -3.412", "H 1.692 -0.730 -4.382", "H -1.466 1.174 -2.184", "H -0.744 1.804 -3.689", "H -1.212 0.087 -3.574", "H 1.722 2.832 -2.006", "H 0.946 2.193 -0.533", "H 2.601 1.688 -0.959", "H 3.684 -0.438 -0.378", "H 3.829 -1.931 0.583", "H 3.622 -2.025 -1.186", "H 1.291 -3.816 0.853", "H -0.240 -3.324 0.087", "H 1.143 -3.825 -0.923", "H -4.607 1.511 0.147", "H -3.187 1.936 -0.846", "H -3.440 2.724 0.734", "H -4.266 -0.127 2.738", "H -2.649 -0.635 3.283", "H -3.113 1.086 3.355", "H -2.062 -1.970 0.546", "H -2.282 -1.053 -0.967", "H -3.702 -1.529 0.005", "H -0.219 0.266 1.122", "H -0.691 -1.557 3.597", "H 0.467 -1.498 2.549", "H -0.226 2.244 2.020", "H 1.232 2.355 2.476", "H 2.026 0.426 1.815", "H 3.147 1.466 1.461"]}, "run_times": ["search by a learned potential (OrbMol-v2) plus a model of solvation (48 atoms): 1,399 s on 32 vCPUs (AMD EPYC).", "convergence of saddles, with the descents to their ends, by B3LYP-D4 in C-PCM water, in PySCF, 2 runs (48 atoms): 2,006 to 2,369 s each on 16 vCPUs (AMD EPYC).", "relaxation of the lowest candidates by B3LYP-D4 in C-PCM water, in PySCF, 4 runs (37 to 48 atoms): 612 to 1,544 s each on 16 vCPUs (AMD EPYC).", "vibrations by B3LYP-D4 in C-PCM water, in PySCF, 11 runs (37 to 48 atoms): 1,001 to 3,073 s each on 32 vCPUs (AMD EPYC, Intel Xeon).", "search by a learned potential (OrbMol-v2) plus a model of solvation, 4 runs (11 to 37 atoms): 20 to 1,036 s each on 16 vCPUs (AMD EPYC, Intel Xeon).", "relaxation of the lowest candidates by B3LYP-D4 in C-PCM water, in PySCF, 3 runs (3 to 15 atoms): 17 to 108 s each on 4 vCPUs (AMD EPYC).", "vibrations by B3LYP-D4 in C-PCM water, in PySCF, 3 runs (3 to 15 atoms): 7 to 264 s each on 4 vCPUs (AMD EPYC).", "search by a learned potential (OrbMol-v2) plus a model of solvation (3 atoms): 10 s on 4 vCPUs (AMD EPYC).", "relaxation of the lowest candidates by B3LYP-D4 in C-PCM water, in PySCF (25 atoms): 216 s on 8 vCPUs (AMD EPYC).", "vibrations by B3LYP-D4 in C-PCM water, in PySCF (25 atoms): 463 s on 16 vCPUs (AMD EPYC).", "def2-TZVPD single points in PySCF, in four functionals in SMD water, and in ωB97M-V also in C-PCM and a vacuum, 5 runs (48 atoms): 976 to 1,202 s each on 16 vCPUs (AMD EPYC).", "def2-TZVPD single points in PySCF, in four functionals in SMD water, and in ωB97M-V also in C-PCM and a vacuum (37 atoms): 1,189 s on 8 vCPUs (AMD EPYC).", "def2-TZVPD single points in PySCF, in four functionals in SMD water, and in ωB97M-V also in C-PCM and a vacuum, 4 runs (3 to 25 atoms): 18 to 524 s each on 4 vCPUs (AMD EPYC)."]}